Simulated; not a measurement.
{"material": "amorphous Si₉₀H₁₀ at 2.199 g/cm³", "nominal_atomic_percent": {"H": 10.0, "Si": 90.0}, "how_its_cells_were_made": "Learned potentials (NEPs) cooled 6 melts of about 107 atoms (starting temperature 2100 to 2300 K) at 4.8 to 320 K/ps, at the stated density. Of several coolings of each, the amorphous one of lowest energy was annealed by the learned potential PET-MAD. The amorphous ones were 6 from NEP89. VASP, in r²SCAN+rVV10 without spin, then relaxed each glass's atoms at 0 K. Springs hindered gas molecules from forming while it was hot. The density is an input. So fast a quench leaves far more dangling bonds than a real film has, and the composition may really crystallise or unmix.", "cell": "Number 6 of 6. One cell's values scatter about the glass's.", "atoms_in_the_cell": {"H": 10, "Si": 95}, "structure": {"method": "A learned potential's quench, last relaxed in r²SCAN+rVV10 by our DFT code.", "cubic_cell_side_angstrom": 12.646, "positions_angstrom": {"H": [[8.46, 7.14, 3.53], [1.3, 5.31, 1.87], [9.99, 5.9, 5.07], [12.47, 4.24, 4.28], [4.95, 4.27, 6.21], [6.96, 3.9, 2.95], [2.55, 3.04, 1.13], [10.8, 4.93, 3.04], [7.94, 4.76, 5.1], [6.04, 7.41, 3.16]], "Si": [[8.46, 10.38, 6.11], [7.33, 5.89, 11.67], [9.84, 8.65, 1.21], [0.96, 4.63, 7.58], [5.14, 1.95, 8.24], [11.39, 5.64, 12.56], [10.41, 12.23, 0.97], [3.95, 8.88, 6.97], [12.19, 10.24, 5.32], [4.53, 5.58, 6.8], [12.28, 8.5, 11.02], [5.91, 1.08, 4.99], [6.21, 10.85, 9.22], [3.32, 12.06, 9.57], [8.26, 11.33, 8.32], [3.84, 9.05, 12.0], [3.36, 8.73, 4.61], [2.54, 5.33, 2.73], [11.96, 1.91, 11.47], [4.26, 5.53, 1.0], [0.95, 11.92, 4.29], [7.63, 0.88, 3.51], [10.3, 2.52, 5.77], [4.78, 3.57, 9.83], [9.6, 6.52, 11.19], [2.6, 10.47, 3.19], [2.76, 6.5, 10.07], [5.64, 8.23, 4.34], [9.36, 2.97, 1.11], [11.53, 9.81, 7.61], [1.77, 3.12, 6.02], [10.07, 5.09, 1.74], [12.39, 8.01, 4.33], [4.45, 10.94, 7.8], [12.06, 8.33, 2.01], [0.43, 10.63, 11.1], [2.7, 2.88, 10.56], [1.88, 6.93, 4.46], [8.52, 6.86, 2.05], [3.25, 2.23, 0.09], [0.71, 10.25, 1.9], [10.13, 11.11, 4.6], [10.78, 6.97, 5.73], [5.47, 0.27, 9.97], [5.86, 7.42, 6.49], [12.41, 2.88, 4.93], [6.58, 10.32, 4.64], [8.38, 3.82, 6.18], [8.49, 4.77, 8.28], [2.33, 0.08, 0.41], [9.51, 8.5, 7.0], [5.72, 11.34, 1.04], [11.66, 11.41, 9.38], [10.83, 1.46, 2.26], [0.06, 8.12, 8.68], [4.72, 5.72, 9.11], [2.95, 0.02, 5.34], [9.97, 8.83, 11.45], [6.37, 6.85, 1.0], [11.92, 4.16, 10.8], [0.06, 11.92, 0.38], [5.96, 9.13, 0.34], [10.5, 1.63, 7.86], [8.29, 1.06, 8.31], [9.66, 2.17, 11.52], [9.47, 10.62, 2.37], [2.32, 7.92, 8.3], [6.89, 2.14, 6.75], [9.81, 0.79, 4.28], [9.53, 10.94, 10.29], [6.47, 7.07, 9.86], [6.49, 3.67, 11.36], [2.31, 6.23, 6.65], [7.31, 11.4, 2.69], [3.94, 1.39, 3.71], [5.77, 9.11, 10.67], [6.47, 0.3, 12.13], [8.14, 2.92, 9.87], [8.85, 12.64, 11.84], [2.83, 6.97, 12.37], [11.85, 6.17, 7.67], [0.42, 1.48, 3.2], [2.99, 1.52, 7.15], [12.19, 1.04, 9.29], [7.77, 7.08, 7.93], [3.79, 12.19, 2.16], [1.88, 1.18, 9.14], [0.48, 7.22, 0.16], [7.24, 2.69, 2.11], [5.04, 11.7, 5.72], [2.38, 3.12, 3.67], [5.68, 2.32, 0.41], [1.36, 4.65, 9.87], [10.46, 5.33, 9.32], [2.68, 10.98, 11.47]]}}, "density": {"method": "It's an input.", "g_per_cm3": 2.2}, "pressure": {"method": "The static pressure at that density, in r²SCAN+rVV10 by our DFT code.", "known_error": "It was within 1.5 GPa of VASP's in 19 films. It depends on the quench, and isn't a prediction of a deposited film's stress.", "gpa": 0.9}, "thermal_conductivity": {"method": "Calculated by the harmonic theory of Allen and Feldman, in r²SCAN+rVV10 without spin, by our plane-wave PAW DFT code. That relaxed the cell's atoms again at its volume, to 0.003 eV/Å, and found its force constants by perturbation theory, at 500 eV and the k-point (¼, ¼, ¼). They were interpolated to 4×4×4 wavevectors. The long-ranged forces of the Born charges are left out in this cell, where the filled and empty levels at that k-point, which may be a defect's, lie within 0.5 eV, and the levels there are smeared by 0.05 eV. A mode's diffusivity sums its couplings to the others by the heat flux, and we gave that sum's delta function a Gaussian's standard deviation of 1.1 meV, which is four spacings of the lower half of the modes. The modes have Bose–Einstein statistics, and the structure is frozen at every temperature. Anharmonicity, the long free paths of sound waves, any electrons' heat and a film's interfaces are left out.", "known_error": "It failed its check, and can read far too low. For 17 films of silicon nitride, silicon and carbon at room temperature, it gave a median 0.7 of the measured value, and 0.4 to 1.0 for eight in ten. It told them apart no better than one constant does. Hydrogenated silicon came out at a third of the measured value, and a bulk diamond-like carbon at under a tenth. Three carbon films read 0.8 to 1.5 at room temperature, and 0.4 to 0.9 at 100 K.", "cautions": ["Some of these results are doubtful; see the notes after them."], "at_300_k_w_per_m_k": 0.622, "along_x_y_and_z_at_300_k_w_per_m_k": [0.699, 0.564, 0.602], "by_temperature_w_per_m_k": {"100 K": 0.383, "150 K": 0.496, "200 K": 0.56, "250 K": 0.598, "300 K": 0.622, "400 K": 0.648, "500 K": 0.661, "600 K": 0.669}, "notes_on_the_results": {"cautions": ["In this cell, halving or doubling the Gaussian changes the value at 100 K by 12%."]}}, "run_times": ["r²SCAN+rVV10 relaxation, perturbation theory and Allen–Feldman sums in our DFT code (105 atoms): 1,558 s on 16 vCPUs (AMD EPYC)."]}